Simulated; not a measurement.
{"formula": "C18H15Cl3O2", "space_group": "P-1", "property": "refractive index and optical absorption", "method": {"name": "r²SCAN+rVV10 by independent particles, moved to HSE06's gap, without excitons, local fields, phonons or spin–orbit coupling", "program": "dft", "known_error": "In our tests on three crystals of molecules or rare-gas atoms the refractive index was 6 to 9% too high, partly because their relaxed cells are denser than the measured ones."}, "notes": ["Local fields, which are strong in a molecule or a molecular ion, would lower the index most along its bonds, and can halve the birefringence, though they hardly changed a carbonate's.", "The onsets rest on HSE06's gap, which is too narrow in such crystals, and leave out excitons, which lower a real edge and so take back much of that error, or reverse it. In our two tests, that gap lay 0.3 and 0.4 eV above the measured edge of absorption.", "Coordinates of k are in the reciprocal axes of the conventional cell.", "The remaining notes are on the crystal's structure and ground state.", "In a crystal of molecules, the gap in r²SCAN+rVV10 was typically 35 to 45% narrower than by G₀W₀ in our tests."], "caution": "The crystal's structure or ground state is in some doubt; see the notes after the results.", "structure": {"cell": {"a": 8.997, "b": 11.237, "c": 10.511, "alpha": 116.5, "beta": 113.02, "gamma": 97.51}, "sites": [["C", "2i", 0.0323, 0.3731, 0.3216], ["C", "2i", 0.0507, 0.2911, 0.3903], ["C", "2i", 0.0861, 0.3513, 0.2083], ["C", "2i", 0.1198, 0.1866, 0.3444], ["C", "2i", 0.1559, 0.2475, 0.1618], ["C", "2i", 0.1719, 0.1629, 0.2283], ["C", "2i", 0.2402, 0.3245, 0.8159], ["C", "2i", 0.2393, 0.0504, 0.1749], ["C", "2i", 0.2767, 0.0066, 0.051], ["C", "2i", 0.295, 0.8862, 0.4555], ["C", "2i", 0.3184, 0.8764, 0.2244], ["C", "2i", 0.3338, 0.8914, 0.0096], ["C", "2i", 0.3104, 0.8351, 0.5562], ["C", "2i", 0.3369, 0.8243, 0.3317], ["C", "2i", 0.3533, 0.8257, 0.0988], ["C", "2i", 0.3677, 0.722, 0.5353], ["C", "2i", 0.3968, 0.7117, 0.3128], ["C", "2i", 0.4121, 0.6614, 0.4141], ["H", "2i", 0.0088, 0.3077, 0.4786], ["H", "2i", 0.0259, 0.5476, 0.6458], ["H", "2i", 0.0748, 0.416, 0.1562], ["H", "2i", 0.1327, 0.1225, 0.3974], ["H", "2i", 0.2006, 0.2351, 0.0764], ["H", "2i", 0.2603, 0.0574, 0.9828], ["H", "2i", 0.2467, 0.3427, 0.7249], ["H", "2i", 0.2502, 0.9739, 0.4727], ["H", "2i", 0.279, 0.884, 0.6525], ["H", "2i", 0.3655, 0.3702, 0.9273], ["H", "2i", 0.395, 0.7359, 0.0663], ["H", "2i", 0.3967, 0.759, 0.864], ["H", "2i", 0.379, 0.6807, 0.613], ["H", "2i", 0.4301, 0.6612, 0.2182], ["H", "2i", 0.4581, 0.574, 0.3969], ["O", "2i", 0.2608, 0.9855, 0.2586], ["O", "2i", 0.3665, 0.8494, 0.8894], ["Cl", "2i", 0.1024, 0.4056, 0.8752], ["Cl", "2i", 0.1608, 0.1358, 0.7285], ["Cl", "2i", 0.4424, 0.5934, 0.812]], "relaxed_in": "r²SCAN+rVV10", "starting_structure": "a measured one from the Crystallography Open Database"}, "values": {"refractive_index_at_long_wavelengths": 1.86, "electronic_permittivity": 3.48, "refractive_index_at_589_nm": 1.97, "refractive_index_at_589_nm_by_polarisation": {"at 49° from a": 1.56, "at 13° from c": 2.11, "at 22° from b": 2.17}, "birefringence_at_long_wavelengths": 0.484, "birefringence_at_589_nm": 0.61, "abbe_number": 9.1, "onset_of_direct_absorption_at_1_per_μm_eV": 3.18, "onset_above_band_gap_eV": 0.0, "onset_of_direct_absorption_at_10_per_μm_eV": 3.2, "direct_absorption_at_589_nm_per_μm": 0, "efficiency_of_an_ideal_solar_cell_0.5_μm_thick_by_direct_absorption_percent": 3.0}, "ground_state": {"method": "r²SCAN+rVV10", "program": "dft", "energy_above_hull_meV_per_atom": 191, "magnetic_order": "none"}, "notes_on_the_results": {"notes": ["Every transition is moved up by 0.59 eV, which makes the least direct gap 3.18 eV, as in HSE06. That is also its band gap, to within 0.02 eV.", "The transition across r²SCAN+rVV10's least direct gap, at the zone-boundary point k = (0, 0.5, −0.5), is allowed: its Kane energy 2|p|²/m is 1.08 eV, as a mean over polarisations.", "Some polarisation reaches 1 per μm at 3.18 eV, and at 3.57 eV all of them do, a spread of 0.39 eV. The first polarisation lies at 22° from b and the last at 42° from a, 85° apart.", "Up to 10 eV, the mean ε₂, smoothed by 0.1 eV, has 5 peaks, of which the lowest in energy and the most prominent are 2.7 at 3.4 eV, 4.0 at 4.1 eV, 1.7 at 4.8 eV and 2.6 at 5.8 eV.", "Sunlight (AM1.5G) offers 1.1 mA/cm² above the band gap of 3.17 eV, of which a film 500 nm thick on a mirror, with no reflection at its front, absorbs 1.1. With only the radiative loss of a perfect absorber with that gap, a film's efficiency would be 3.0%.", "The remaining notes are on the crystal's structure and ground state.", "Its volume ends 9% smaller and its cell's a ends 10% shorter than in the measured structure from which it began. The calculation leaves out thermal and zero-point expansion."]}, "run_times": {"this_property": ["HSE06 single point with band energies (76 atoms, 12 k-points, bands at 8 k-points): 64 s on 32 vCPUs (Intel Xeon).", "r²SCAN+rVV10 single point with independent-particle optics (76 atoms, 36 k-points, 311 bands, k·p interpolation between the k-points): 1.9 min on 16 vCPUs (Intel Xeon).", "r²SCAN+rVV10 single point with independent-particle optics (76 atoms, 36 k-points, 1 k-point for the optics, 108 empty bands): 73 s on 16 vCPUs (Intel Xeon).", "Together these used 84 vCPU-minutes."]}}